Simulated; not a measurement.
{"property": "how strain changes a hop's barrier", "host": "θ-Al2O3", "formula": "Al2O3", "defect": "an interstitial Br", "symbol": "Br_i", "method": "Plane-wave PAW DFT, in a supercell of 190 sites with one k-point away from Γ, Gaussian smearing of 0.01 eV and no symmetry, at 0 K and without vibrations, dispersion or spin–orbit coupling. The starts are the lowest form and the highest saddle of the lowest path for long-range travel that a search with elastic bands had found in r²SCAN, without strain and with an older build. r²SCAN relaxed the atoms to 0.005 eV/Å without strain, and to 0.01 at each strain of the series. The saddle, to twice those forces, came from a minimum-mode search that tested its curvature and order once but not its ends, and was mostly followed by relaxations across that mode and our own Newton steps along it. HSE06 and PBEsol each moved the atoms again, without strain. Each method has its own lattice and elastic constants, and its cutoff's middle is 570 eV in r²SCAN, 510 eV in HSE06 and 510 eV in PBEsol. Each relaxed cell was searched for lower electronic states. A strained one starts from the unstrained structure and magnetic order, so another form may come lower under strain. Dipoles come from the stress less the perfect supercell's, averaged over the defect's own symmetry. Charged formation energies have Kumagai and Oba's correction, with r²SCAN's static permittivity and its slope in the strain. Their dipoles take the band edge's own slope, in place of the program's estimated offset. A barrier is a plain difference of energies.", "known_error": "This kind missed its check against measurements. The main methods missed five measured migration volumes, all small, by 93% of their mean size on average. Only one was in a host with a gap, germanium, where r²SCAN has the right sign but over twice the size. No saddle's anisotropy was checked. A migration volume can depend on the supercell's size, mostly in oxides and Ge. In r²SCAN a larger supercell changed 13 of 77 migration volumes by over 10% and 0.5 Å³, with a median of 19% among those. Ten of them were among the 32 in oxides, and two among the five in Ge.", "definitions": "Strain and stress are positive in tension. The conventional cell's a lies along x and its b in the plane of x and y, and tensors are listed as xx, yy, zz, yz, xz and xy. The elastic dipole is minus the formation energy's slope in the strain, with the atoms' chemical potentials fixed. The relaxation volume is that energy's slope in the pressure, where 1 Å³ is 6.24 meV/GPa. It's the crystal's change of volume at a fixed number of sites. An atom's listed neighbours are only its nearest, and may leave out bonds that are over about a tenth longer. A charged defect's values depend on where its electrons go, and have the Fermi level tied to the valence band's top unless they name the conduction band. Where a strain splits either edge, dipoles and slopes take its mean. The barrier is the saddle's energy over the lowest form's, which needn't lie beside it, and leaves out the defect's formation. The migration dipole is the saddle's less the mean over the lowest form's orientations, and a positive migration volume means that pressure raises the barrier. Under biaxial strain the crystal is a film on the named plane with a free face, and under uniaxial stress a bar along the named direction with free sides, both by linear elasticity.", "notes": ["This charge needn't be the stable one at a given Fermi level.", "The series changes the barrier by more than the margin at which the search met another saddle on this path and another form. No such rival was strained, so at the larger strains this needn't be the barrier to travel.", "Without strain, one such path runs only along one line, or any equivalent one, and the search found none as low that spreads further."], "host_crystal": {"space_group": "C2/m", "a_b_c_Å": {"r²SCAN": [11.809, 2.91, 5.621], "HSE06": [11.802, 2.908, 5.615], "PBEsol": [11.814, 2.919, 5.635]}, "β_in_r²SCAN_degrees": 104.1, "volume_per_atom_Å3": {"r²SCAN": 9.37, "HSE06": 9.35, "PBEsol": 9.42}, "bulk_modulus_GPa": {"r²SCAN": 203, "HSE06": 203, "PBEsol": 190}, "elastic_constants_in_r²SCAN_GPa": {"C11": 298, "C12": 123, "C13": 147, "C15": -30, "C22": 428, "C23": 71, "C25": 16, "C33": 444, "C35": 17, "C44": 83, "C46": 23, "C55": 113, "C66": 133}, "band_gap_eV": {"r²SCAN": 5.57, "HSE06": 6.6, "PBEsol": 4.55}, "gap_under_pressure_meV_per_GPa": {"r²SCAN": 44.9, "HSE06": 45.4, "PBEsol": 44.9}}, "lowest_form": {"charge": 1, "net_spin_μB": 0, "structure_in_r²SCAN": {"point_group_within_0.1_Å": "1", "in_words": "One Br lies between the sites, with 1 O at 1.77 Å and 1 Al at 2.49 Å. One Al lies between the sites, with 3 O at 1.76 to 1.79 Å and 1 Al at 2.51 Å. One O has 1 Br at 1.77 Å and 2 Al at 1.82 to 1.88 Å, and lies 0.62 Å from a site of O, which in the perfect crystal has 3 neighbours at a mean 1.83 Å. A site of Al, which in the perfect crystal has 4 neighbours at a mean 1.76 Å, is empty, with 2 O at 1.74 to 1.81 Å and 2 O at 2.01 to 2.03 Å from its middle. The host's other largest moves are O by 0.32 Å and Al by 0.31 Å.", "nearest_atoms_Å": ["Al -0.60 -0.09 -1.64", "O -0.31 -0.12 1.54", "Br 1.10 0.33 0.57", "O -1.14 -1.53 -0.79", "O -1.20 1.35 -0.81", "O 1.16 -0.13 -1.98", "Al -0.20 -1.66 2.51", "Al -0.27 1.44 2.60", "O 2.93 1.31 -0.06", "Al 3.02 1.32 1.81", "Al -1.70 -0.12 -3.90"]}, "Bader_charges_and_volumes_in_r²SCAN": "Br +0.23 e and 17.2 Å³; Al +2.58 e and 3.3 Å³; O -1.30 e and 10.4 Å³; the perfect host's Al +2.59 e and 3.3 Å³; the perfect host's O -1.73 e and 13.4 Å³", "elastic_dipole_eV": {"r²SCAN": [24.9, 10.6, 41.4, 3.3, -10.1, -3.2], "HSE06": [24.5, 9.9, 41.0, 3.2, -9.8, -3.0], "PBEsol": [22.2, 9.8, 38.3, 3.2, -9.1, -2.9]}, "relaxation_volume_Å3": {"r²SCAN": 19.4, "HSE06": 19.0, "PBEsol": 18.5}, "relaxation_volume_with_the_Fermi_level_at_the_conduction_band_Å3": {"r²SCAN": 26.5, "HSE06": 26.2, "PBEsol": 25.7}}, "saddle": {"charge": 1, "net_spin_μB": 0, "structure_in_r²SCAN": {"point_group_within_0.1_Å": "1", "in_words": "One Br lies between the sites, with 1 O at 1.85 Å, 1 O at 2.00 Å and 2 Al at 2.37 to 2.42 Å. One O has 1 Br at 1.85 Å and 2 Al at 1.86 to 1.98 Å, and lies 0.52 Å from a site of O, which in the perfect crystal has 3 neighbours at a mean 1.83 Å. The host's other largest moves are Al by 0.49 Å, O by 0.37 Å and Al by 0.30 Å.", "nearest_atoms_Å": ["O -0.79 0.32 0.36", "Br 0.79 -0.32 -0.36", "Al -0.70 1.82 1.46", "Al -0.81 -1.26 1.55", "O 2.48 -1.16 -1.01", "Al -0.86 0.30 -1.95", "Al 2.64 -1.19 0.92"]}, "Bader_charges_and_volumes_in_r²SCAN": "Br +0.12 e and 16.6 Å³; O -1.34 e and 10.8 Å³", "elastic_dipole_eV": {"r²SCAN": [28.2, 19.7, 33.8, -4.8, -5.8, 1.5], "HSE06": [27.7, 19.6, 32.3, -4.9, -4.9, 1.1], "PBEsol": [25.9, 18.7, 30.8, -4.5, -5.1, 1.2]}, "relaxation_volume_Å3": {"r²SCAN": 21.2, "HSE06": 20.7, "PBEsol": 20.8}, "relaxation_volume_with_the_Fermi_level_at_the_conduction_band_Å3": {"r²SCAN": 28.4, "HSE06": 28.0, "PBEsol": 28.0}}, "hop": {"largest_moves_between_its_ends": "Al by (-0.2, -0.1, -0.9) Å", "barrier_eV": {"r²SCAN": 0.28, "HSE06": 0.36, "PBEsol": 0.3}, "migration_dipole_eV": {"r²SCAN": [3.3, 9.2, -7.6, -4.8, 4.3, 1.5], "HSE06": [3.2, 9.7, -8.7, -4.9, 4.9, 1.1], "PBEsol": [3.7, 8.9, -7.5, -4.5, 4.0, 1.2]}, "migration_volume_Å3": {"r²SCAN": 1.8, "HSE06": 1.8, "PBEsol": 2.3}, "slopes_of_the_barrier": {"meV_per_%_of_biaxial_strain": {"(0 0 1)": {"r²SCAN": -171, "HSE06": -182, "PBEsol": -176}}, "meV_per_%_of_strain_under_uniaxial_stress": {"[1 0 0]": {"r²SCAN": -49, "HSE06": -51, "PBEsol": -55}}}, "classical_rates_with_an_assumed_prefactor_of_1e13_per_s": {"at_400_°C": {"log10_of_hops_per_s": {"r²SCAN": 10.9, "HSE06": 10.3, "PBEsol": 10.7}, "factor_at_1_GPa_of_pressure": {"r²SCAN": 0.82, "HSE06": 0.83, "PBEsol": 0.78}, "range_of_the_methods_in_decades": 0.6}}}, "agreement_of_the_methods": "Each of the defect's volumes and slopes has 3 methods. Of the 7 that aren't close to zero, they agree on every sign, and their range is a median 5% of the largest size.", "series_in_r²SCAN": {"hydrostatic_pressure": {"volume_change_%": [-1.5, 0.0, 1.5], "pressure_GPa": [3.14, 0.0, -2.97], "lowest_form": {"mean_distance_from_Br_to_its_1_nearest_O_Å": [1.765, 1.77, 1.775]}, "saddle": {"mean_distance_from_Br_to_its_2_nearest_O_Å": [1.918, 1.925, 1.931]}, "barrier_eV": [0.318, 0.28, 0.248]}, "biaxial_strain_on_(0 0 1)": {"strain_%": [-2.0, -1.0, 0.0, 1.0, 2.0], "stress_GPa": [-8.51, -4.3, 0.0, 4.27, 8.45], "volume_change_per_unit_strain": 1.5, "lowest_form": {"mean_distance_from_Br_to_its_1_nearest_O_Å": [1.756, 1.763, 1.77, 1.776, 1.783]}, "saddle": {"mean_distance_from_Br_to_its_2_nearest_O_Å": [1.899, 1.911, 1.925, 1.94, 1.958]}, "barrier_eV": [0.701, 0.472, 0.28, 0.131, 0.031]}, "uniaxial_stress_along_[1 0 0]": {"strain_%": [-1.0, 0.0, 1.0], "stress_GPa": [-2.09, 0.0, 2.14], "volume_change_per_unit_strain": 0.45, "lowest_form": {"mean_distance_from_Br_to_its_1_nearest_O_Å": [1.769, 1.77, 1.771]}, "saddle": {"mean_distance_from_Br_to_its_2_nearest_O_Å": [1.92, 1.925, 1.93]}, "barrier_eV": [0.334, 0.28, 0.237]}}, "run_times": ["r²SCAN relaxation and search for lower states of the perfect supercell, in the DFT code (190 atoms): 121 s on 8 vCPUs (AMD EPYC).", "r²SCAN relaxation and search for lower states, in the DFT code (191 atoms): 192 s on 8 vCPUs (AMD EPYC 9755).", "r²SCAN relaxations and searches for lower states under strain of the perfect supercell, in the DFT code, 3 runs (190 atoms): 175 to 450 s each on 8 vCPUs (AMD EPYC).", "r²SCAN relaxations and searches for lower states under strain, in the DFT code (191 atoms): 1,311 s on 8 vCPUs (AMD EPYC 9755).", "r²SCAN saddle search and search for lower states, in the DFT code (191 atoms): 704 s on 8 vCPUs (AMD EPYC 9755).", "r²SCAN saddle searches and searches for lower states under strain, in the DFT code (191 atoms): 1,746 s on 8 vCPUs (AMD EPYC 9755).", "HSE06 relaxation and search for lower states of the perfect supercell, in the DFT code (190 atoms): 25 s on one H200.", "HSE06 relaxation and search for lower states, in the DFT code (191 atoms): 26 s on one H100.", "HSE06 saddle search and search for lower states, in the DFT code (191 atoms): 29 s on one H100.", "PBEsol relaxation and search for lower states of the perfect supercell, in the DFT code (190 atoms): 55 s on 8 vCPUs (AMD EPYC).", "PBEsol relaxation and search for lower states, in the DFT code (191 atoms): 116 s on 8 vCPUs (AMD EPYC 9755).", "PBEsol saddle search and search for lower states, in the DFT code (191 atoms): 114 s on 8 vCPUs (AMD EPYC 9755)."]}